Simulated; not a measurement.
{"material": "R-3m Bi₄Se₃(0001) on Fm-3m Rh(111)", "family": "joints between two conductors", "design": {"substrate": "Rh", "film": "Bi4Se3", "fit": 1}, "method": "One abrupt interface between two stoichiometric slabs in vacuum, at 0 K, with the film strained to the substrate. Indices are on the axes of each space group's standard setting. Each crystal was relaxed beforehand in r²SCAN+rVV10 in VASP. The learned potential PET-MAD ranked its faces and endings, and with D3 chose the arrangement, and but for magnetic metals and some other magnets set the film's thinning and inner displacements and each slab's far face, which DFT holds as they are. r²SCAN+rVV10 in our DFT code (PAW, 480 eV, dipole correction) relaxed up to 6 Å on each side of the interface, and the same atoms of each slab alone, for up to three pairs of endings. The values are those of the pair with the highest work of separation less the cost of its two cuts, which is the potential's less what the bare slabs gain in DFT.", "check_against_measurements": {"summary": "The works were compared with published values for 30 pairs. The 6 pairs of solid elements, whose values rest on estimated surface energies, were 0.27 J/m² off (root mean square), but the 24 of a metal on a carbide, nitride or boride, mostly measured as liquid drops and then raised by 28% (the median by which the solid metals' calculated surface energies exceed their liquids' measured surface tensions), were 1.3 J/m² too high on average, and their differences hardly beat predicting none (1.15 against 1.26 J/m²). The work functions of 41 faces, nearly all of elements, were 0.31 eV off, and 0.11 eV too low on average. Works between other compounds, and the distance, are unchecked. About a fifth of the library was added after this comparison: most of its magnets, ordered alloys and semimetals, every crystal of over 24 atoms, and those with Pr, Nd or a noble gas.", "properties": {"work of separation": {"bar": "missed, with an error in a change of 1.18 J/m², against a bar of 0.45 and 1.44 for predicting no change", "least_change_taken_as_resolved": "1.45 J/m²"}, "contact potential": {"bar": "missed, with an error in a change of 0.41 eV, against a bar of 0.30 and 0.82 for predicting no change", "least_change_taken_as_resolved": "0.45 eV"}}}, "warnings": ["Nothing tests how far the two crystals would react in time, or whether this interface could be grown. Other faces, endings or oxygen contents can give very different values."], "caution": "Some of these results are doubtful; see the notes after them.", "substrate": {"formula": "Rh", "space_group": "Fm-3m", "lattice_lengths_A": [3.795, 3.795, 3.795], "face": "(111)", "cells_in_the_ending": 1, "outer_planes_before_relaxing": "Rh, Rh at 2.2 Å", "bare_work_function_eV": 5.22}, "film": {"formula": "Bi4Se3", "space_group": "R-3m", "lattice_lengths_A": [4.275, 4.275, 40.73], "face": "(0001)", "cells_in_the_ending": 1, "outer_planes_before_relaxing": "Bi, Bi at 1.7 Å", "on_the_relaxed_bare_face": "each element's outermost atom lies at a depth of 0.0 Å for Bi and 4.7 Å for Se", "note": "The lattice lengths are the unstrained crystal's, and the bare levels the strained film's.", "bare_work_function_eV": 3.97}, "fit": "3 cells of Bi₄Se₃(0001) on 7 of Rh(111), with [10-10] along [2-31], in 43.6 Å² and 63 atoms; the film is strained by −4.1% and −4.1% in the plane and +7.0% along its normal", "values": {"work_of_separation_J_per_m2": 1.83, "shortest_distance_across_A": 2.67, "contact_potential_eV": -1.25}, "standard_errors": {}, "definitions": {"work_of_separation_J_per_m2": "The energy to part the interface into two relaxed slabs, with the film still strained.", "shortest_distance_across_A": "The shortest distance between an atom of the substrate and one of the film.", "contact_potential_eV": "The film's work function less the substrate's, on the bare faces that join."}, "search": ["the learned potential PET-MAD, with D3's dispersion, relaxed 32 placings of 2 pairs of endings, and has a work of separation of 1.68 J/m² for this one", "Bi₄Se₃ ends, before relaxing and in one cell of its face, in Bi, Bi at 1.7 Å"], "other_endings": ["in the same DFT with Bi₄Se₃ ending in Se, Bi at 1.5 Å, which ranks 0.29 J/m² behind: contact potential −0.80 eV and work of separation 1.55 J/m², with a bare work function of 4.42 eV for Bi₄Se₃ and Se–Rh nearest across (its joined cell's furthest atom, of Se, moved 0.33 Å)"], "bonding": "shortest distance across 2.67 Å (Bi–Rh, the film's atom first); contacts within 1.17 times their covalent radii and 0.7 Å of both atoms' shortest: Bi–Rh 16.0 per nm² at 2.67–2.78 Å", "structure": {"cell_A": [[-1.342, 6.971, 0.0], [-5.366, -4.647, 0.0], [0.0, 0.0, 38.4]], "symbols": "Rh Rh Rh Rh Rh Rh Rh Rh Rh Rh Rh Rh Rh Rh Rh Rh Rh Rh Rh Rh Rh Rh Rh Rh Rh Rh Rh Rh Rh Rh Rh Rh Rh Rh Rh Rh Rh Rh Rh Rh Rh Rh Se Bi Se Bi Se Bi Bi Se Bi Se Bi Se Bi Bi Se Bi Se Bi Se Bi Bi", "substrate_atoms": 42, "positions_from_the_learned_potential_A": [[-2.68, -1.55, 6.7], [-4.02, -0.78, 8.83], [-4.02, -2.32, 11.0], [-2.68, -1.55, 13.19], [-4.01, -0.77, 15.36], [-4.02, -2.3, 17.52], [-4.02, 0.77, 6.7], [-5.37, 1.55, 8.83], [-5.36, 0.0, 11.0], [-4.02, 0.78, 13.19], [-5.36, 1.56, 15.37], [-5.34, 0.01, 17.52], [-1.34, 0.77, 6.7], [-2.68, 1.55, 8.83], [-2.68, 0.0, 11.0], [-1.33, 0.78, 13.19], [-2.67, 1.55, 15.36], [-2.68, 0.01, 17.53], [-2.68, 3.1, 6.7], [-4.02, 3.87, 8.83], [-4.02, 2.33, 11.0], [-2.68, 3.11, 13.2], [-4.02, 3.88, 15.37], [-4.0, 2.32, 17.52], [-5.36, 3.1, 6.7], [-5.37, -3.1, 8.83], [-6.7, 2.33, 11.0], [-5.36, 3.1, 13.19], [-5.36, -3.1, 15.37], [-1.35, 6.96, 17.52], [-5.36, -1.55, 6.7], [-1.34, 3.87, 8.83], [-1.34, 2.33, 11.0], [-5.36, -1.55, 13.2], [-1.33, 3.88, 15.38], [-1.33, 2.31, 17.52], [-1.34, 5.42, 6.7], [-1.34, -0.78, 8.83], [-2.68, 4.65, 11.0], [-1.33, 5.42, 13.2], [-1.34, -0.77, 15.36], [-2.69, 4.66, 17.52], [-1.35, 3.9, 31.7], [-4.93, 0.8, 30.14], [-3.14, 2.35, 28.16], [-2.69, 0.02, 26.26], [-4.91, 0.79, 24.65], [-3.15, 2.47, 21.88], [-1.34, 3.89, 19.84], [-2.69, 0.02, 31.7], [-0.9, 1.57, 30.14], [-4.48, -1.53, 28.16], [-5.37, 3.12, 26.26], [-0.91, 1.57, 24.65], [-4.56, -1.62, 21.88], [-2.68, 0.01, 20.19], [-5.38, 3.12, 31.7], [-3.59, 4.67, 30.14], [-1.8, 6.22, 28.16], [-1.35, 3.9, 26.26], [-3.59, 4.68, 24.65], [-1.65, 6.18, 21.88], [-5.35, 3.11, 19.84]], "relaxed_positions_A": [[-2.68, -1.55, 6.7], [-4.02, -0.78, 8.83], [-4.02, -2.32, 11.0], [-2.67, -1.54, 13.2], [-4.01, -0.77, 15.37], [-4.01, -2.31, 17.53], [-4.02, 0.77, 6.7], [-5.37, 1.55, 8.83], [-5.36, 0.0, 11.0], [-4.01, 0.78, 13.2], [-5.36, 1.55, 15.37], [-5.34, 0.01, 17.55], [-1.34, 0.77, 6.7], [-2.68, 1.55, 8.83], [-2.68, 0.0, 11.0], [-1.33, 0.78, 13.2], [-2.67, 1.55, 15.37], [-2.67, 0.0, 17.58], [-2.68, 3.1, 6.7], [-4.02, 3.87, 8.83], [-4.02, 2.33, 11.0], [-2.67, 3.11, 13.2], [-4.01, 3.87, 15.37], [-4.01, 2.32, 17.52], [-5.36, 3.1, 6.7], [-5.37, -3.1, 8.83], [-6.7, 2.33, 11.0], [-5.35, 3.1, 13.19], [-5.36, -3.09, 15.37], [-1.34, 6.97, 17.52], [-5.36, -1.55, 6.7], [-1.34, 3.87, 8.83], [-1.34, 2.33, 11.0], [-5.36, -1.55, 13.2], [-1.33, 3.88, 15.38], [-1.33, 2.31, 17.54], [-1.34, 5.42, 6.7], [-1.34, -0.78, 8.83], [-2.68, 4.65, 11.0], [-1.33, 5.43, 13.2], [-1.34, -0.77, 15.38], [-2.68, 4.66, 17.54], [-1.34, 3.89, 31.76], [-4.92, 0.79, 30.2], [-3.13, 2.34, 28.21], [-2.68, 0.01, 26.32], [-4.9, 0.78, 24.69], [-3.18, 2.51, 21.94], [-1.33, 3.88, 19.83], [-2.68, 0.02, 31.76], [-0.89, 1.56, 30.2], [-4.47, -1.54, 28.21], [-5.36, 3.11, 26.32], [-0.9, 1.55, 24.69], [-4.58, -1.66, 21.93], [-2.68, 0.02, 20.25], [-5.36, 3.11, 31.76], [-3.58, 4.66, 30.2], [-1.79, 6.21, 28.21], [-1.34, 3.89, 26.32], [-3.57, 4.68, 24.7], [-1.63, 6.17, 21.93], [-5.36, 3.11, 19.82]], "largest_force_eV_per_A": 0.02}, "notes_on_the_results": {"warnings": ["Bi₄Se₃ has few states at its Fermi level, which its faces, strain or doping can therefore move, and it's calculated without spin–orbit coupling."]}, "run_times": ["structure search with the learned potential PET-MAD and D3 (63 atoms): 125 s on 16 vCPUs (AMD EPYC).", "r²SCAN+rVV10 relaxation of a slab in our DFT code, 5 runs (21 to 63 atoms): 40 to 233 s each on 16 vCPUs (Intel Xeon).", "r²SCAN+rVV10 single point of a slab in our DFT code, 2 runs (63 atoms): 233 to 266 s each on 60 vCPUs (Intel Xeon).", "r²SCAN+rVV10 single point of a slab in our DFT code, 3 runs (21 to 42 atoms): 52 to 157 s each on 16 vCPUs (AMD EPYC, Intel Xeon)."]}